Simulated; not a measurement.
{"formula": "MnCl2", "space_group": "R-3m", "property": "relaxed structure and ground state", "method": {"name": "optB88-vdW", "program": "VASP 6.6.1", "in_general": "The crystal is relaxed with density functional theory in VASP, a plane-wave PAW code, using optB88-vdW, a nonlocal van der Waals functional, with spin. DFT starts from a learned potential's guess (PET-MAD or PET-OMat) where that lies near the starting structure, and from the starting structure too where the guess goes far. A few collinear magnetic orders are tried wherever a moment survives, and the relaxation keeps the starting symmetry unless such an order lowers it. All this is at 0 K, for perfectly ordered crystals, without zero-point energy, spin–orbit coupling or a Hubbard U. VASP gives the energies, forces and stresses, and our own optimiser moves the atoms and the cell, with the stress corrected for the finite cutoff.", "caveats": ["This functional's exchange is a GGA's, which makes a magnetic insulator's gap far too narrow, or closes it. In our test rev-vdW-DF2 gave NiCl₂ 1.0 eV, where HSE06 gave 4.2."]}, "notes": ["This functional's exchange is a GGA's, which makes a magnetic insulator's gap far too narrow, or closes it. In our test rev-vdW-DF2 gave NiCl₂ 1.0 eV, where HSE06 gave 4.2."], "caution": "Some of these results are doubtful; see the notes after them.", "structure": {"cell": {"a": 3.669, "c": 17.443}, "sites": [["Mn", "3a", 0, 0, 0], ["Cl", "6c", 0, 0, 0.2533]], "relaxed_in": "optB88-vdW", "starting_structure": "a calculated one from the Alexandria database", "before_relaxation": {"space_group": "R-3m", "cell": {"a": 3.71, "c": 19.604}, "sites": [["Mn", "3a", 0, 0, 0], ["Cl", "6c", 0, 0, 0.263]]}}, "values": {"volume_Å3_per_atom": 22.6, "density_g_per_cm3": 3.08, "formation_energy_eV_per_atom": -1.314, "band_gap_eV": 2.05, "least_direct_gap_eV": 2.05, "magnetic_order": "antiferromagnetic", "net_spin_moment_μB_per_formula_unit": 0.0, "largest_atomic_spin_moment_μB": 4.34}, "notes_on_the_results": {"notes": ["Relaxed MnCl₂: space group R-3m, 3 atoms in the primitive cell, 22.60 Å³ per atom, 3.08 g/cm³", "Neighbours: Mn has 6 Cl at 2.54 Å [MnCl₆ octahedron]. Cl has 3 Mn at 2.54 Å. The shortest Mn–Mn distance is 3.67 Å.", "The strongest bonds, judged by their lengths, form layers, and the shortest contact between those is Cl–Cl at 3.69 Å.", "Formation energy: −1.314 eV per atom, from antiferromagnetic γ-Mn (space group I4/mmm, not its usual form) and Cl₂ molecules.", "Magnetism: antiferromagnetic, with no net moment. Spins are opposed in 2/3 of the Mn–Mn pairs at 3.67 Å. The spins form (110) layers 1.8 Å apart, two up and two down. The moments within atomic spheres, whose radii are about 0.4 of each atom's shortest bond and so grow with it, are Mn ±4.34, Cl ±0.04 μB.", "This is the lowest state found from ten collinear starts. On the structure relaxed from parallel spins, rougher runs with fewer k-points give the states these energies in meV per Mn, by the share of Mn–Mn pairs that are opposed: this order (2/3 at 3.69 Å, 1/3 at 6.19 Å and 1/3 at 6.39 Å), −18.3; 2/3 at 3.69 Å, 2/3 at 6.19 Å and 1/3 at 6.39 Å, −17.9; 2/3 at 3.69 Å, 1/3 at 6.19 Å and 2/3 at 6.39 Å, −17.2; 2/3 at 3.69 Å, 2/3 at 6.19 Å and 2/3 at 6.39 Å, −16.0; parallel, 0. With each relaxed and with the full k-points, this state lies 19.8 meV per Mn below parallel spins. The list leaves out further states, from −2.1 up.", "By our own fit to the orders' energies, the Mn–Mn pairs at 3.69 Å favour opposed spins, yet this order has 1/3 of them parallel. So a non-collinear order, which this search leaves out, is likely to be lower.", "This order shifts atoms by up to 0.02 Å, which is averaged out in the structure above.", "Band gap (optB88-vdW): 2.05 eV, direct. That is in the zone of the magnetic cell, which is 4 times as large as the crystal's primitive cell and folds its bands."]}, "run_times": {"this_calculation": ["The learned potential PET-OMat, first guess at the structure, which DFT may not use (3 atoms): 12 s on 4 vCPUs (AMD EPYC).", "VASP, optB88-vdW single point, 14 runs (spin-polarised, light settings): from 19 s (3 atoms, 98 k-points) to 88 s (12 atoms, 32 k-points) on 16 vCPUs, summing to 9.3 min.", "The learned potential PET-OMat, finite-difference Hessian to precondition DFT's relaxation, 5 runs: from 9 s (6 atoms) to 13 s (3 atoms) on 4 vCPUs (AMD EPYC), summing to 54 s.", "VASP, optB88-vdW relaxation, 5 runs (spin-polarised): from 90 s (3 atoms, 108 k-points, 3 steps) to 11 min (12 atoms, 64 k-points, 3 steps) on 16 vCPUs, summing to 18 min.", "VASP, optB88-vdW single point with band energies (12 atoms, 64 k-points, bands at 141 k-points, spin-polarised): 7.5 min on 16 vCPUs (AMD EPYC).", "Together these used 9.4 vCPU-hours."]}}